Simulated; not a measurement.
{"formula": "Ag2CdSiTe4", "space_group": "I-42m", "property": "phonon spectrum", "method": {"name": "harmonic phonons by finite displacements in r²SCAN+rVV10", "program": "The DFT code for the forces and phonopy 4.13 for the interpolation, with our own scripts for the force constants and sums", "known_error": "In our tests of r²SCAN on insulators without moments, the highest optical frequency at Γ, without any longitudinal shift, was typically 1.3% from the measured one (91 crystals) and the entropy at 298 K 1.2% (62), with nine in ten within about 6 and 4%, but one soft polar mode was 30% too low."}, "notes": ["The force constants are from frozen waves at 4 distinct wavevectors, on a superlattice that is at least 12 Å across.", "The LO–TO splitting is from Born charges and ε∞ found by perturbation theory with r²SCAN.", "The optical frequencies at Γ are without the shift of the longitudinal modes.", "The sums over the modes are given whether or not the crystal survives to each temperature, and leave out anharmonicity and thermal expansion.", "An instability between the calculated wavevectors could be missed, as could a weak one to a uniform strain.", "The Debye temperature is that of a Debye spectrum with the same mean frequency, and can lie far from the usual one, which rests on the sound waves.", "The dispersion's lines are in the reciprocal axes of the conventional cell, and run from Γ up to the wave that doubles the primitive cell. A point with * is interpolated, which is least sure for the lowest branches, and can make a real mode imaginary. At ζ = 0 the longitudinal modes have their shift for that direction.", "Wavevectors q are in the reciprocal axes of the conventional cell.", "The values leave out spin–orbit coupling.", "The remaining notes are on the crystal's structure and ground state.", "r²SCAN+rVV10 puts Cu's and Ag's filled d levels too high, so such a compound's gap is typically 0.6 to 1.1 eV too narrow, and can close.", "With spin–orbit coupling a gap in r²SCAN+rVV10 is usually too narrow, so it needn't be nearer the real one than the gap without."], "structure": {"cell": {"a": 6.269, "c": 12.613}, "sites": [["Ag", "4d", 0, 0.5, 0.25], ["Cd", "2a", 0, 0, 0], ["Si", "2b", 0, 0, 0.5], ["Te", "8i", 0.2276, 0.2276, 0.3785]], "relaxed_in": "r²SCAN+rVV10", "starting_structure": "a calculated one, made by putting other elements into a structure from the Materials Project or the Crystallography Open Database and relaxing it with the learned potential PET-OMat"}, "values": {"has_imaginary_modes": false, "highest_frequency_cm-1": 359, "optical_frequencies_at_gamma_cm-1": [25, 25, 35, 58, 58, 60, 114, 115, 115, 122, 125, 140, 140, 141, 141, 146, 150, 158, 324, 324, 352], "highest_longitudinal_frequency_at_gamma_cm-1": 359, "frequencies_at_zone_boundary_cm-1": {"q = (0, 0, 1)": [17, 24, 24, 32, 32, 48, 53, 53, 79, 84, 120, 120, 134, 136, 138, 138, 140, 140, 144, 150, 152, 332, 332, 358], "q = (1/2, 1/2, 0)": [20, 27, 30, 32, 32, 42, 50, 51, 96, 98, 109, 111, 131, 133, 135, 135, 141, 146, 147, 152, 155, 329, 342, 358], "q = (1/2, 0, 1/2)": [25, 29, 31, 33, 44, 54, 59, 61, 87, 88, 104, 110, 124, 129, 136, 138, 146, 147, 150, 150, 154, 331, 333, 342]}, "dispersion_cm-1": {"(ζ, 0, 0)": {"ζ = 0": [0, 0, 0, 25, 25, 35, 58, 59, 60, 114, 115, 121, 122, 125, 140, 140, 141, 146, 146, 150, 158, 324, 333, 352], "ζ = 1/4*": [20, 21, 31, 32, 34, 41, 56, 59, 61, 109, 112, 114, 125, 125, 135, 142, 144, 146, 148, 151, 156, 327, 334, 346], "ζ = 1/2*": [24, 27, 32, 35, 43, 55, 58, 63, 80, 93, 104, 112, 122, 130, 134, 142, 146, 148, 148, 150, 154, 331, 335, 341], "ζ = 3/4*": [21, 26, 29, 35, 39, 52, 54, 57, 82, 91, 109, 117, 126, 134, 138, 138, 143, 145, 146, 149, 153, 332, 334, 350], "ζ = 1": [17, 24, 24, 32, 32, 48, 53, 53, 79, 84, 120, 120, 134, 136, 138, 138, 140, 140, 144, 150, 152, 332, 332, 358]}, "(ζ, ζ, 0)": {"ζ = 0": [0, 0, 0, 25, 25, 35, 58, 59, 60, 114, 115, 121, 122, 125, 140, 140, 141, 146, 146, 150, 158, 324, 333, 352], "ζ = 1/8*": [13, 17, 26, 28, 33, 34, 56, 58, 62, 112, 114, 114, 124, 126, 139, 140, 140, 144, 150, 151, 157, 326, 332, 349], "ζ = 1/4*": [21, 29, 31, 33, 36, 47, 49, 61, 68, 101, 113, 113, 124, 128, 138, 139, 140, 147, 151, 153, 154, 331, 332, 348], "ζ = 3/8*": [23, 28, 31, 32, 40, 43, 50, 52, 85, 101, 110, 112, 125, 133, 136, 139, 140, 146, 149, 152, 154, 329, 339, 353], "ζ = 1/2": [20, 27, 30, 32, 32, 42, 50, 51, 96, 98, 109, 111, 131, 133, 135, 135, 141, 146, 147, 152, 155, 329, 342, 358]}, "(0, 0, ζ)": {"ζ = 0": [0, 0, 0, 25, 25, 35, 58, 58, 60, 115, 115, 118, 122, 125, 140, 140, 141, 141, 148, 150, 158, 324, 324, 359], "ζ = 1/4*": [10, 10, 21, 26, 26, 32, 57, 57, 59, 115, 116, 116, 124, 127, 139, 139, 141, 141, 147, 151, 157, 325, 325, 359], "ζ = 1/2*": [19, 19, 27, 28, 28, 39, 55, 55, 59, 107, 117, 117, 128, 130, 139, 139, 141, 141, 146, 152, 155, 328, 328, 358], "ζ = 3/4*": [20, 23, 23, 30, 30, 48, 54, 54, 67, 96, 119, 119, 133, 134, 138, 138, 141, 141, 144, 152, 152, 331, 331, 358], "ζ = 1": [17, 24, 24, 32, 32, 48, 53, 53, 79, 84, 120, 120, 134, 136, 138, 138, 140, 140, 144, 150, 152, 332, 332, 358]}}, "density_of_states": {"bin_width_cm-1": 20, "percent_of_modes": [1, 19, 13, 2, 4, 10, 15, 22, 0, 0, 0, 0, 0, 0, 0, 0, 8, 4]}, "mean_frequency_cm-1": 125, "mean_frequency_by_element_cm-1": {"Ag": 82, "Cd": 88, "Si": 310, "Te": 109}, "debye_temperature_of_the_mean_frequency_K": 239, "widest_gap_cm-1": 166, "branch_groups": [{"branches": 21, "range_cm-1": [0, 158], "kinetic_energy_percent": {"Te": 56, "Ag": 29, "Cd": 14}}, {"branches": 3, "range_cm-1": [324, 359], "kinetic_energy_percent": {"Si": 89, "Te": 11}}], "zero_point_energy_meV_per_atom": 23.2, "vibrational_free_energy_meV_per_atom": {"50 K": 21, "100 K": 13, "200 K": -18, "298 K": -59, "600 K": -230, "1000 K": -516}, "vibrational_entropy_J_per_K_mol_atoms": {"50 K": 10.3, "100 K": 21.3, "200 K": 35.8, "298 K": 45.2, "600 K": 62.2, "1000 K": 74.9}, "isochoric_heat_capacity_J_per_K_mol_atoms": {"50 K": 12.4, "100 K": 18.9, "200 K": 22.8, "298 K": 23.9, "600 K": 24.7, "1000 K": 24.8}, "isochoric_specific_heat_at_298_K_J_per_g_K": 0.22, "mean_on_site_force_constant_N_per_m": {"Ag": 57, "Cd": 66, "Si": 170, "Te": 117}, "rms_displacement_along_one_axis_at_298_K_Å": {"Ag": 0.192, "Cd": 0.161, "Si": 0.115, "Te": 0.139}, "rms_displacement_along_one_axis_at_0_K_Å": {"Ag": 0.055, "Cd": 0.05, "Si": 0.052, "Te": 0.043}, "rms_displacement_by_axis_at_298_K_Å": {"Ag": {"c": 0.193, "perpendicular to c": 0.192}, "Cd": {"c": 0.172, "perpendicular to c": 0.155}, "Si": {"c": 0.114, "perpendicular to c": 0.115}, "Te": {"c": 0.133, "perpendicular to c": 0.142}}}, "ground_state": {"method": "r²SCAN+rVV10", "program": "dft", "energy_above_hull_meV_per_atom": 13, "magnetic_order": "none"}, "notes_on_the_results": {"notes": ["The zone's boundary is listed only where a wave doubles the cell. The softest mode there has 62% of its kinetic energy on Ag and 38% on Te. Ag moves furthest."]}, "run_times": {"this_property": ["r²SCAN+rVV10 single point (8 atoms, 256 k-points): 29 s on 4 vCPUs (AMD EPYC).", "r²SCAN+rVV10 single point, 34 runs: from 15 s (8 atoms, 256 k-points) to 51 s (16 atoms, 128 k-points) on 16 vCPUs (AMD EPYC), summing to 20 min.", "r²SCAN DFPT permittivity and Born charges with their ground state (8 atoms, 147 k-points, 147-point k-mesh for the density and further k-points of its own for the field's response): 47 s on 16 vCPUs (AMD EPYC).", "phonopy, phonon spectrum and thermal properties from given force constants (8 atoms): 2 s on 4 vCPUs (Intel Xeon).", "phonopy, phonon density of states from given force constants (8 atoms): 2 s on 4 vCPUs (Intel Xeon).", "phonopy, phonon dispersion from given force constants (8 atoms): 2 s on 4 vCPUs (Intel Xeon).", "Together these used 5.6 vCPU-hours."]}}